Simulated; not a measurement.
{"material": "Cu₂WS₄ on MoSi₂N₄", "family": "stacked monolayers of unlike semiconductors", "design": {"first": "MoSi2N4", "second": "Cu2WS4"}, "what": "The band offsets of one monolayer on another. The barrier for an electron is the second sheet's conduction edge less the first's, and for a hole the first's valence edge less the second's. Where a sheet's two faces are of different elements, the one named last faces the other sheet. A polar sheet's free structure may be given either way up. No sheet's stability was tested. Structures are Cartesian, in Å.", "method": "Each free sheet is relaxed in r²SCAN+rVV10 within its structure type, after a rough relaxation in PBEsol. Its band edges against the vacuum are HSE06's, with r²SCAN's shift by spin–orbit coupling. A slightly strained common cell, relaxed in r²SCAN+rVV10, adds the dipole that joining makes. It stands for a twisted or incommensurate stack, on which the spacing and binding depend. The sheets' mixing of states and screening of each other are left out, as are excitons, and an alloy is one ordered cell. All is in VASP, without spin polarisation.", "check_against_measurements": {"summary": "No barrier for electrons was scored against a measurement in this family. Five between dichalcogenides of Mo, W or Pt were missed by 0.07 eV on average (Baranowski 2017, Li 2021, Catanzaro 2023, Zhao 2024, Zhang 2025). The one that was found for another sheet, from MoS₂ into BN, is converted from two measurements for holes that disagree (Xing 2020, Huberich 2026), and the calculation is 1.3 eV under their mean. The barrier for holes failed its check, mostly through doubtful measurements that it missed by up to 2.8 eV, as from WSe₂ into SnS₂ (Zribi 2019). It was 0.4 to 0.5 eV too small into BN from three dichalcogenides (Ulstrup 2019, Sushko 2020, Magorrian 2022), and 0.4 too large from MoSe₂ into PbI₂ (Xiao 2020). From WS₂ into GaS it is 0.97 eV, against 0.58 for stoichiometric GaS and 0.92 for a sulphur-poor film (Lu 2021). The least change below is a guess from those misses. No binding energy was checked.", "properties": {"barrier for electrons": {"bar": "unchecked", "least_change_taken_as_resolved": "0.6 eV"}}, "failed": {"barrier for holes": "an error in a change of 1.12 eV, against a bar of 0.35 and 1.07 for predicting no change, mostly through three doubtful measurements among nine"}}, "caution": "Some of these results are doubtful; see the notes after them.", "first": {"name": "MoSi2N4", "formula": "MoSi2N4", "structure_type": "seven planes, like MoSi₂N₄", "edges_against_the_facing_vacuum_eV": {"r2SCAN": {"valence": -5.444, "conduction": -3.516}, "HSE06": {"valence": -5.892, "conduction": -3.493}, "HSE06_with_spin_orbit_shift": {"valence": -5.893, "conduction": -3.497}}, "edges_in_this_cell's_zone": ["Γ", "K"], "gap_eV": 2.396, "least_direct_gap_eV": 2.538, "vacuum_rise_from_far_to_facing_side_eV": -0.0, "before_relaxing": {"symbols": ["N", "Si", "N", "Mo", "N", "Si", "N"], "cell": [[2.9484, 0.0, 0.0], [-1.4742, 2.553389, 0.0], [0.0, 0.0, 21.283563]], "positions": [[1.4742, 0.85113, 7.0], [0.0, 1.70226, 7.643982], [0.0, 1.70226, 9.463982], [0.0, 0.0, 10.641782], [0.0, 1.70226, 11.819581], [0.0, 1.70226, 13.639581], [1.4742, 0.85113, 14.283563]]}, "relaxed": {"symbols": ["N", "Si", "N", "Mo", "N", "Si", "N"], "cell": [[2.891217, 0.0, 0.0], [-1.445609, 2.503867, 0.0], [0.0, 0.0, 20.957404]], "positions": [[1.445609, 0.834622, 7.0], [0.0, 1.669245, 7.495911], [0.0, 1.669245, 9.231317], [0.0, -0.0, 10.478702], [0.0, 1.669245, 11.726088], [0.0, 1.669245, 13.461494], [1.445609, 0.834622, 13.957404]]}}, "second": {"name": "Cu2WS4", "formula": "Cu2WS4", "structure_type": "tetrahedra that share edges", "edges_against_the_facing_vacuum_eV": {"r2SCAN": {"valence": -5.864, "conduction": -4.085}, "HSE06": {"valence": -6.38, "conduction": -3.859}, "HSE06_with_spin_orbit_shift": {"valence": -6.376, "conduction": -3.891}}, "edges_in_this_cell's_zone": ["0.82 Å⁻¹ from Γ", "0.06 Å⁻¹ from Γ"], "gap_eV": 2.485, "least_direct_gap_eV": 2.894, "vacuum_rise_from_far_to_facing_side_eV": 0.0, "before_relaxing": {"symbols": ["Cu", "S", "S", "W", "S", "S", "Cu"], "cell": [[5.444, 0.0, 0.0], [0.0, 5.444, 0.0], [0.0, 0.0, 16.394408]], "positions": [[2.722, 0.0, 8.197204], [1.296216, 1.296216, 7.0], [4.147784, 1.296216, 9.394408], [0.0, 0.0, 8.197204], [1.296216, 4.147784, 9.394408], [4.147784, 4.147784, 7.0], [0.0, 2.722, 8.197204]]}, "relaxed": {"symbols": ["Cu", "S", "S", "W", "S", "S", "Cu"], "cell": [[5.394878, 0.0, 0.0], [0.0, 5.394878, 0.0], [0.0, 0.0, 16.58232]], "positions": [[2.697439, 0.0, 8.29116], [1.288428, 1.288428, 7.0], [4.10645, 1.288428, 9.58232], [0.0, 0.0, 8.29116], [1.288428, 4.10645, 9.58232], [4.10645, 4.10645, 7.0], [0.0, 2.697439, 8.29116]]}}, "alignment": "type II, with electrons in Cu₂WS₄ and holes in MoSi₂N₄, 2.08 eV apart", "barriers_from_first_into_second_eV": {"electron": -0.314, "hole": 0.402}, "stack": {"principal_strains": [[0.0281, 0.0079], [-0.0077, -0.026]], "spacing_A": 3.225, "rigid_binding_meV_per_A2": 15.54, "rise_of_second_sheet_by_the_dipole_eV": 0.08, "before_relaxing": {"symbols": ["N", "Si", "N", "Mo", "N", "Si", "N", "N", "Si", "N", "Mo", "N", "Si", "N", "N", "Si", "N", "Mo", "N", "Si", "N", "N", "Si", "N", "Mo", "N", "Si", "N", "N", "Si", "N", "Mo", "N", "Si", "N", "N", "Si", "N", "Mo", "N", "Si", "N", "N", "Si", "N", "Mo", "N", "Si", "N", "N", "Si", "N", "Mo", "N", "Si", "N", "N", "Si", "N", "Mo", "N", "Si", "N", "N", "Si", "N", "Mo", "N", "Si", "N", "N", "Si", "N", "Mo", "N", "Si", "N", "N", "Si", "N", "Mo", "N", "Si", "N", "N", "Si", "N", "Mo", "N", "Si", "N", "N", "Si", "N", "Mo", "N", "Si", "N", "N", "Si", "N", "Mo", "N", "Si", "N", "Cu", "S", "S", "W", "S", "S", "Cu", "Cu", "S", "S", "W", "S", "S", "Cu", "Cu", "S", "S", "W", "S", "S", "Cu", "Cu", "S", "S", "W", "S", "S", "Cu"], "cell": [[10.608666, 0.0, 0.0], [-0.196988, 10.606836, 0.0], [0.0, 0.0, 26.734724]], "positions": [[2.204268, 8.249761, 7.0], [3.845751, 8.721176, 7.495911], [3.845751, 8.721176, 9.231317], [2.645123, 9.899714, 10.478702], [3.845751, 8.721176, 11.726088], [3.845751, 8.721176, 13.461494], [2.204268, 8.249761, 13.957404], [5.046378, 7.542639, 7.0], [6.687861, 8.014054, 7.495911], [6.687861, 8.014054, 9.231317], [5.487233, 9.192591, 10.478702], [6.687861, 8.014054, 11.726088], [6.687861, 8.014054, 13.461494], [5.046378, 7.542639, 13.957404], [7.888489, 6.835516, 7.0], [9.529971, 7.306931, 7.495911], [9.529971, 7.306931, 9.231317], [8.329343, 8.485469, 10.478702], [9.529971, 7.306931, 11.726088], [9.529971, 7.306931, 13.461494], [7.888489, 6.835516, 13.957404], [0.121932, 6.128394, 7.0], [1.763415, 6.599809, 7.495911], [1.763415, 6.599809, 9.231317], [0.562787, 7.778347, 10.478702], [1.763415, 6.599809, 11.726088], [1.763415, 6.599809, 13.461494], [0.121932, 6.128394, 13.957404], [2.964043, 5.421272, 7.0], [4.605525, 5.892686, 7.495911], [4.605525, 5.892686, 9.231317], [3.404897, 7.071224, 10.478702], [4.605525, 5.892686, 11.726088], [4.605525, 5.892686, 13.461494], [2.964043, 5.421272, 13.957404], [5.806153, 4.714149, 7.0], [7.447635, 5.185564, 7.495911], [7.447635, 5.185564, 9.231317], [6.247007, 6.364102, 10.478702], [7.447635, 5.185564, 11.726088], [7.447635, 5.185564, 13.461494], [5.806153, 4.714149, 13.957404], [8.648263, 4.007027, 7.0], [10.289746, 4.478442, 7.495911], [10.289746, 4.478442, 9.231317], [9.089117, 5.656979, 10.478702], [10.289746, 4.478442, 11.726088], [10.289746, 4.478442, 13.461494], [8.648263, 4.007027, 13.957404], [0.881707, 3.299904, 7.0], [2.52319, 3.771319, 7.495911], [2.52319, 3.771319, 9.231317], [1.322561, 4.949857, 10.478702], [2.52319, 3.771319, 11.726088], [2.52319, 3.771319, 13.461494], [0.881707, 3.299904, 13.957404], [3.723817, 2.592782, 7.0], [5.3653, 3.064197, 7.495911], [5.3653, 3.064197, 9.231317], [4.164672, 4.242735, 10.478702], [5.3653, 3.064197, 11.726088], [5.3653, 3.064197, 13.461494], [3.723817, 2.592782, 13.957404], [6.565927, 1.88566, 7.0], [8.20741, 2.357074, 7.495911], [8.20741, 2.357074, 9.231317], [7.006782, 3.535612, 10.478702], [8.20741, 2.357074, 11.726088], [8.20741, 2.357074, 13.461494], [6.565927, 1.88566, 13.957404], [9.408037, 1.178537, 7.0], [0.440854, 1.649952, 7.495911], [0.440854, 1.649952, 9.231317], [9.848892, 2.82849, 10.478702], [0.440854, 1.649952, 11.726088], [0.440854, 1.649952, 13.461494], [9.408037, 1.178537, 13.957404], [1.641481, 0.471415, 7.0], [3.282964, 0.942829, 7.495911], [3.282964, 0.942829, 9.231317], [2.082336, 2.121367, 10.478702], [3.282964, 0.942829, 11.726088], [3.282964, 0.942829, 13.461494], [1.641481, 0.471415, 13.957404], [4.286604, 10.371129, 7.0], [6.125074, 0.235707, 7.495911], [6.125074, 0.235707, 9.231317], [4.924446, 1.414245, 10.478702], [6.125074, 0.235707, 11.726088], [6.125074, 0.235707, 13.461494], [4.286604, 10.371129, 13.957404], [7.128714, 9.664006, 7.0], [8.770197, 10.135421, 7.495911], [8.770197, 10.135421, 9.231317], [7.766556, 0.707122, 10.478702], [8.770197, 10.135421, 11.726088], [8.770197, 10.135421, 13.461494], [7.128714, 9.664006, 13.957404], [9.970824, 8.956884, 7.0], [1.003641, 9.428298, 7.495911], [1.003641, 9.428298, 9.231317], [0.0, 0.0, 10.478702], [1.003641, 9.428298, 11.726088], [1.003641, 9.428298, 13.461494], [9.970824, 8.956884, 13.957404], [0.260753, 2.821709, 18.443564], [1.501833, 4.206833, 19.734724], [1.553281, 1.436585, 17.152404], [0.211506, 5.473418, 18.443564], [4.272558, 4.206833, 17.152404], [4.324007, 1.436585, 19.734724], [2.863673, 5.473418, 18.443564], [5.565086, 2.821709, 18.443564], [6.806166, 4.206833, 19.734724], [6.857614, 1.436585, 17.152404], [5.515839, 5.473418, 18.443564], [9.576892, 4.206833, 17.152404], [9.62834, 1.436585, 19.734724], [8.168006, 5.473418, 18.443564], [0.162259, 8.125127, 18.443564], [1.403339, 9.510251, 19.734724], [1.454787, 6.740003, 17.152404], [0.31, 0.17, 18.443564], [4.174065, 9.510251, 17.152404], [4.225513, 6.740003, 19.734724], [2.962167, 0.17, 18.443564], [5.466592, 8.125127, 18.443564], [6.707672, 9.510251, 19.734724], [6.75912, 6.740003, 17.152404], [5.614333, 0.17, 18.443564], [9.478398, 9.510251, 17.152404], [9.529846, 6.740003, 19.734724], [8.2665, 0.17, 18.443564]]}, "relaxed": {"symbols": ["N", "Si", "N", "Mo", "N", "Si", "N", "N", "Si", "N", "Mo", "N", "Si", "N", "N", "Si", "N", "Mo", "N", "Si", "N", "N", "Si", "N", "Mo", "N", "Si", "N", "N", "Si", "N", "Mo", "N", "Si", "N", "N", "Si", "N", "Mo", "N", "Si", "N", "N", "Si", "N", "Mo", "N", "Si", "N", "N", "Si", "N", "Mo", "N", "Si", "N", "N", "Si", "N", "Mo", "N", "Si", "N", "N", "Si", "N", "Mo", "N", "Si", "N", "N", "Si", "N", "Mo", "N", "Si", "N", "N", "Si", "N", "Mo", "N", "Si", "N", "N", "Si", "N", "Mo", "N", "Si", "N", "N", "Si", "N", "Mo", "N", "Si", "N", "N", "Si", "N", "Mo", "N", "Si", "N", "Cu", "S", "S", "W", "S", "S", "Cu", "Cu", "S", "S", "W", "S", "S", "Cu", "Cu", "S", "S", "W", "S", "S", "Cu", "Cu", "S", "S", "W", "S", "S", "Cu"], "cell": [[10.608666, 0.0, 0.0], [-0.196988, 10.606836, 0.0], [0.0, 0.0, 26.747136]], "positions": [[2.212615, 8.242022, 7.000086], [3.847705, 8.720047, 7.476484], [3.840868, 8.726397, 9.215514], [2.638285, 9.907703, 10.448189], [3.841085, 8.726095, 11.683315], [3.848802, 8.720635, 13.421182], [2.214397, 8.242698, 13.898427], [5.055183, 7.535465, 7.000555], [6.690351, 8.013448, 7.477163], [6.682618, 8.020261, 9.215986], [5.479893, 9.200555, 10.449189], [6.682646, 8.021061, 11.685084], [6.691275, 8.013788, 13.423165], [5.055559, 7.535653, 13.900908], [7.897024, 6.82871, 7.0], [9.531824, 7.306126, 7.476506], [9.524688, 7.312234, 9.214717], [8.321935, 8.493628, 10.449487], [9.525694, 7.310776, 11.679803], [9.53385, 7.303791, 13.416437], [7.900872, 6.828517, 13.892143], [0.130352, 6.121024, 7.000999], [1.765096, 6.598331, 7.476703], [1.758587, 6.604833, 9.215914], [0.55574, 7.785531, 10.448143], [1.758646, 6.605518, 11.685487], [1.765286, 6.597626, 13.425204], [0.128984, 6.119771, 13.894496], [2.971982, 5.413173, 7.000666], [4.607466, 5.891578, 7.476897], [4.600399, 5.898342, 9.21581], [3.397389, 7.078952, 10.449908], [4.600518, 5.898488, 11.685492], [4.607535, 5.891839, 13.425041], [2.972537, 5.412495, 13.899794], [5.814286, 4.706694, 7.001267], [7.448886, 5.185339, 7.477098], [7.442147, 5.192133, 9.215502], [6.23915, 6.372907, 10.449581], [7.442326, 5.192738, 11.681702], [7.448466, 5.185624, 13.418783], [5.816078, 4.706613, 13.895692], [8.656394, 4.000015, 7.000913], [10.291151, 4.477297, 7.477554], [10.284984, 4.483404, 9.21603], [9.081714, 5.664516, 10.448391], [10.284624, 4.482853, 11.684632], [10.290762, 4.476288, 13.423749], [8.653182, 3.998667, 13.888528], [0.889103, 3.291868, 7.001712], [2.524308, 3.769426, 7.477384], [2.517168, 3.777376, 9.216204], [1.314781, 4.957795, 10.450465], [2.517408, 3.776709, 11.685068], [2.524183, 3.768981, 13.423113], [0.89026, 3.292091, 13.901447], [3.731286, 2.584921, 7.000295], [5.366021, 3.063475, 7.477155], [5.359007, 3.070118, 9.215571], [4.156186, 4.251356, 10.449373], [5.357424, 3.071134, 11.681684], [5.365453, 3.065001, 13.41873], [3.731383, 2.583163, 13.898363], [6.573574, 1.878259, 7.000978], [8.208471, 2.3565, 7.477124], [8.201781, 2.363384, 9.215932], [6.998452, 3.54425, 10.448601], [8.203459, 2.362001, 11.680265], [8.208702, 2.356137, 13.416268], [6.573392, 1.880548, 13.882504], [9.415867, 1.171349, 7.001573], [0.441982, 1.648096, 7.478016], [0.435806, 1.654723, 9.216658], [9.841698, 2.836176, 10.449348], [0.435255, 1.655604, 11.685737], [0.442993, 1.647828, 13.424835], [9.415219, 1.171954, 13.902425], [1.649236, 0.463619, 7.001242], [3.284263, 0.941505, 7.476555], [3.277991, 0.948738, 9.214857], [2.074361, 2.129468, 10.449461], [3.278409, 0.949576, 11.680985], [3.285472, 0.94092, 13.417879], [1.65139, 0.460411, 13.888665], [4.294534, 10.363392, 7.000741], [6.126707, 0.234869, 7.477307], [6.120506, 0.24126, 9.215602], [4.917001, 1.422372, 10.448515], [6.122133, 0.240262, 11.68218], [6.128278, 0.235014, 13.420139], [4.295934, 10.365836, 13.887384], [7.137453, 9.657286, 7.001639], [8.772545, 10.134808, 7.477932], [8.765945, 10.140809, 9.216576], [7.759642, 0.714938, 10.448709], [8.764551, 10.141675, 11.685582], [8.772821, 10.133759, 13.424329], [7.137396, 9.65669, 13.904039], [9.979242, 8.949788, 7.001267], [1.006267, 9.426257, 7.477206], [0.999086, 9.433442, 9.215534], [10.601366, 0.007649, 10.450307], [1.000336, 9.432221, 11.680603], [1.007904, 9.42484, 13.417018], [9.981848, 8.945858, 13.885341], [0.265784, 2.826479, 18.413158], [1.504715, 4.207811, 19.74487], [1.569803, 1.460117, 17.11915], [0.211244, 5.474952, 18.437896], [4.250918, 4.184872, 17.117782], [4.319463, 1.436824, 19.739747], [2.857349, 5.467747, 18.407102], [5.568396, 2.825017, 18.408146], [6.808073, 4.2066, 19.742072], [6.877991, 1.449741, 17.12192], [5.51156, 5.473302, 18.436656], [9.561188, 4.187452, 17.119206], [9.623146, 1.440289, 19.743123], [8.161425, 5.468825, 18.40573], [0.165924, 8.129294, 18.406662], [1.403118, 9.511427, 19.741816], [1.475198, 6.757933, 17.114989], [0.305929, 0.173775, 18.43764], [4.15225, 9.480332, 17.126617], [4.220243, 6.739249, 19.74145], [2.95503, 0.16436, 18.406695], [5.469895, 8.127081, 18.413356], [6.709606, 9.50729, 19.747136], [6.773592, 6.756605, 17.115152], [5.611504, 0.167017, 18.439084], [9.453651, 9.49202, 17.123954], [9.52576, 6.741847, 19.739339], [8.260143, 0.163926, 18.415941]]}}, "notes_on_the_results": {"warnings": ["One barrier is too near zero for this method to settle the type of alignment."]}, "run_times": ["r²SCAN+rVV10 relaxation of a free sheet in VASP, on 11×11 k-points (7 atoms): 274 s on 16 vCPUs (AMD EPYC).", "r²SCAN and HSE06 bands of a free sheet in VASP, on 18×18 k-points (7 atoms): 652 s on 16 vCPUs (AMD EPYC).", "r²SCAN bands of a free sheet with spin–orbit coupling in VASP, on 36×36 k-points (7 atoms): 865 s on 16 vCPUs (AMD EPYC).", "r²SCAN+rVV10 relaxation of a free sheet in VASP, on 6×6 k-points (7 atoms): 570 s on 16 vCPUs (AMD EPYC).", "r²SCAN and HSE06 bands of a free sheet in VASP, on 10×10 k-points (7 atoms): 1,432 s on 16 vCPUs (AMD EPYC).", "r²SCAN bands of a free sheet with spin–orbit coupling in VASP, on 20×20 k-points (7 atoms): 1,313 s on 16 vCPUs (Intel Xeon).", "r²SCAN+rVV10 search for the stack's spacing in VASP, on 2×2 k-points (133 atoms): 1,119 s on 60 vCPUs (Intel Xeon).", "r²SCAN+rVV10 relaxation of the stack in VASP, on 2×2 k-points, 2 runs (133 atoms): 2,604 to 3,233 s each on 60 vCPUs (Intel Xeon).", "r²SCAN+rVV10 energy and dipole of the stack in VASP, on 2×2 k-points (133 atoms): 540 s on 60 vCPUs (AMD EPYC).", "r²SCAN+rVV10 energy and dipole of the stack's lower sheet in VASP, on 2×2 k-points (105 atoms): 642 s on 60 vCPUs (AMD EPYC).", "r²SCAN+rVV10 energy and dipole of the stack's upper sheet in VASP, on 2×2 k-points (28 atoms): 402 s on 60 vCPUs (Intel Xeon)."]}